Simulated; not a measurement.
{"formula": "C26H28Cl2CuN4O8", "space_group": "P-1", "property": "orbital make-up of the electronic states", "method": {"name": "r²SCAN+rVV10, with Löwdin's projections of the states", "program": "our DFT code", "known_error": "In our tests on 61 crystals, our DFT code and VASP agreed within 0.05 eV on a centre and 1 point on a share nine times in ten, but another choice of orbitals often changes a share by 10 to 60% of itself, and typically moves a centre by 0.1 eV, or by 0.3 for an early metal's d and 0.7 for a metal's p."}, "notes": ["Our DFT code projects the states on free atoms' orbitals, made orthogonal by Löwdin's method, and our own script averages over energy, so counts and shares are approximate.", "A shell's centre is the mean energy of the middle 80% of its filled states, over all its element's atoms, and its marks are the means around their 10% and 90% points. Its count includes its share of the bonds, so a formally empty shell has one too.", "Energies are from the valence-band top, and states are counted down to −12 eV. A shell may have gaps between its marks, so its centre is a mean and needn't be a level. Weight in a distant band can pull a mark far out, and the centre too.", "The shares of the highest filled and the lowest empty state are means over any states that are degenerate with them. Those within 0.3 eV can differ, since a flatter band nearby can outweigh that state.", "The rest of the states lies in shells that aren't named, such as most elements' outer s, or in no orbital, as between the atoms. Most metals' empty p shells aren't projected on, so their neighbours' counts and shares take in part of that weight.", "The remaining notes are on the crystal's structure and ground state.", "r²SCAN binds monovalent Cu in oxides too weakly against divalent Cu and the metal, by about 0.1 eV for each Cu atom in our test against measurement. So it makes Cu₂O unstable against CuO and Cu, though the real one is stable. r²SCAN binds monovalent Cu in halides too weakly against divalent Cu and the metal, by 0.3 to 0.5 eV for each Cu atom in our tests against measurement. So it makes the real CuCl, CuBr and CuI unstable, and halides with less Cu too stable.", "Without a U, the gap in r²SCAN+rVV10 of a compound with moments on an open d shell can be several times too narrow.", "r²SCAN+rVV10 can choose the wrong magnetic order, or give one to a crystal that really has none."], "caution": "Some of these results are doubtful; see the notes after them.", "structure": {"cell": {"a": 6.968, "b": 8.849, "c": 11.016, "alpha": 106.29, "beta": 94.05, "gamma": 102.26}, "sites": [["N", "2i", 0.2726, 0.9258, 0.6808], ["N", "2i", 0.443, 0.1708, 0.7893], ["H", "2i", 0.0115, 0.7435, 0.6449], ["H", "2i", 0.1252, 0.3392, 0.808], ["H", "2i", 0.1994, 0.6931, 0.5539], ["H", "2i", 0.1336, 0.8539, 0.4131], ["H", "2i", 0.1462, 0.5525, 0.0441], ["H", "2i", 0.2, 0.6388, 0.2102], ["H", "2i", 0.2138, 0.0737, 0.3101], ["H", "2i", 0.2165, 0.7479, 0.8433], ["H", "2i", 0.3772, 0.9879, 0.8811], ["H", "2i", 0.4028, 0.692, 0.7544], ["H", "2i", 0.4064, 0.3453, 0.4304], ["H", "2i", 0.4697, 0.7224, 0.0166], ["H", "2i", 0.4644, 0.5845, 0.3377], ["H", "2i", 0.4962, 0.5874, 0.1049], ["Cu", "1a", 0, 0, 0], ["C", "2i", 0.1352, 0.5102, 0.727], ["C", "2i", 0.1251, 0.7966, 0.1091], ["C", "2i", 0.1709, 0.7539, 0.6491], ["C", "2i", 0.2206, 0.9747, 0.4664], ["C", "2i", 0.2232, 0.6629, 0.1199], ["C", "2i", 0.2428, 0.683, 0.7481], ["C", "2i", 0.2663, 0.0975, 0.4102], ["C", "2i", 0.2899, 0.0162, 0.5958], ["C", "2i", 0.3651, 0.0225, 0.795], ["C", "2i", 0.3775, 0.2542, 0.4797], ["C", "2i", 0.4001, 0.1727, 0.6651], ["C", "2i", 0.4408, 0.6935, 0.1044], ["C", "2i", 0.4482, 0.2952, 0.6084], ["O", "2i", -0.0201, 0.8172, 0.1672], ["O", "2i", 0.001, 0.5673, 0.3575], ["O", "2i", 0.1918, 0.8807, 0.0378], ["O", "2i", 0.2054, 0.4536, 0.8157], ["Cl", "2i", 0.2029, 0.2356, 0.1317]], "relaxed_in": "r²SCAN+rVV10", "starting_structure": "a measured one from the Crystallography Open Database"}, "values": {"filled_shells": {"N 2p": {"electrons_per_atom": 3.0, "centre_eV": -6.49, "lower_mark_eV": -10.7, "upper_mark_eV": -2.1}, "H 1s": {"electrons_per_atom": 0.6, "centre_eV": -6.0, "lower_mark_eV": -9.7, "upper_mark_eV": -3.4}, "Cu 3d": {"electrons_per_atom": 9.3, "centre_eV": -2.06, "lower_mark_eV": -3.9, "upper_mark_eV": -0.8}, "C 2p": {"electrons_per_atom": 2.6, "centre_eV": -5.61, "lower_mark_eV": -9.4, "upper_mark_eV": -1.9}, "O 2p": {"electrons_per_atom": 4.7, "centre_eV": -4.04, "lower_mark_eV": -8.0, "upper_mark_eV": -1.3}, "Cl 3p": {"electrons_per_atom": 5.7, "centre_eV": -1.55, "lower_mark_eV": -3.3, "upper_mark_eV": -0.8}}, "shares_within_0.3_eV_of_the_valence_band_top_percent": {"Cl 3p": 37, "Cu 3d": 29, "O 2p": 26, "C 2p": 4, "H 1s": 1, "the rest": 3}, "shares_within_0.3_eV_of_the_conduction_band_bottom_percent": {"Cu 3d": 55, "Cl 3p": 22, "O 2p": 16, "C 2p": 2, "H 1s": 1, "the rest": 4}, "shares_of_the_highest_filled_state_percent": {"Cl 3p": 38, "Cu 3d": 28, "O 2p": 27, "C 2p": 4, "the rest": 3}, "shares_of_the_lowest_empty_state_percent": {"Cu 3d": 56, "Cl 3p": 22, "O 2p": 15, "C 2p": 2, "H 1s": 1, "the rest": 4}, "other_spins_edge_below_the_valence_band_top_eV": 0.65, "other_spins_edge_above_the_conduction_band_bottom_eV": 1.53, "top_and_bottom_have_opposite_spins": true}, "ground_state": {"method": "r²SCAN+rVV10", "program": "our DFT code", "energy_above_hull_meV_per_atom": 183, "magnetic_order": "ferromagnetic", "kind_of_order_is_decided_in_this_method": false}, "notes_on_the_results": {"notes": ["What a shell has below the lowest energy that is counted, as in the 2s bands of N, O and F, is left out, so its count can be short. That limit may run through a band here, so the marks and centres of N 2p may depend on it.", "The remaining notes are on the crystal's structure and ground state.", "Its volume ends 6% smaller than in the measured structure from which it began. The calculation leaves out thermal and zero-point expansion.", "The magnetic order is undecided, since the lowest states are too close to rank with confidence.", "The gap depends on the order: in r²SCAN+rVV10 and on the same k-points, another state, with opposed spins and no net moment, has a gap that is 0.08 eV wider."]}, "run_times": {"this_property": ["Our DFT code, r²SCAN+rVV10 single point with density of states (69 atoms, 36 k-points, 378-point k-mesh for the density of states, spin-polarised): 12 min on 16 vCPUs (Intel Xeon)."]}}